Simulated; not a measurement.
{"formula": "La2ScCrSe6", "space_group": "P2_1/c", "property": "refractive index and optical absorption", "method": {"name": "r²SCAN by independent particles, moved to HSE06's gap, without excitons, local fields, phonons or spin–orbit coupling", "program": "dft", "known_error": "We have no test on magnets, and in our tests on 54 other crystals with direct gaps over 1.2 eV, it missed the refractive index measured below the gap by 3% on average."}, "notes": ["In a magnet one shift for all transitions is crude, and those within an ion's own shell, which colour many such crystals, are missing. r²SCAN misplaces the f levels of La, so the transitions from or to them are unreliable.", "HSE06 can open a false gap in a magnetic chalcogenide, pnictide or intermetallic compound of V, Cr, Fe, Co or Ni that is really a metal, or make a real gap far too wide: in one of our tests three times the measured one.", "The onsets share the error of HSE06's gap. In our tests on 44 magnetic insulators of 3d metals, HSE06 missed the measured gap, mostly an edge of absorption, by 0.7 eV on average, and was usually too wide.", "The remaining notes are on the crystal's structure and ground state.", "r²SCAN can choose the wrong magnetic order, or give one to a crystal that really has none."], "caution": "Some of these results are doubtful; see the notes after them.", "values": {"refractive_index_at_long_wavelengths": 3.01, "electronic_permittivity": 9.07, "refractive_index_at_589_nm": 3.3, "refractive_index_at_589_nm_by_polarisation": {"at 60° from a": 3.22, "along b": 3.28, "at 26° from c": 3.39}, "birefringence_at_long_wavelengths": 0.114, "birefringence_at_589_nm": 0.171, "abbe_number": null, "onset_of_direct_absorption_at_1_per_μm_eV": 1.42, "onset_above_band_gap_eV": 0.21, "onset_of_direct_absorption_at_10_per_μm_eV": 2.17, "direct_absorption_at_589_nm_per_μm": 9.5, "efficiency_of_an_ideal_solar_cell_0.5_μm_thick_by_direct_absorption_percent": 27.6}, "structure": {"cell": {"a": 6.739, "b": 7.424, "c": 11.892, "beta": 123.77}, "sites": [["La", "4e", 0.2909, 0.101, 0.752], ["Sc", "2a", 0, 0, 0], ["Cr", "2d", 0.5, 0, 0.5], ["Se", "4e", 0.1439, 0.0222, 0.2574], ["Se", "4e", 0.2372, 0.6822, 0.0527], ["Se", "4e", 0.3813, 0.1946, 0.0535]], "relaxed_in": "r²SCAN", "starting_structure": "a calculated one from the Alexandria database"}, "ground_state": {"method": "r²SCAN", "program": "dft", "energy_above_hull_meV_per_atom": 21, "magnetic_order": "ferromagnetic"}, "notes_on_the_results": {"notes": ["Every transition is moved up by 0.45 eV, which makes the least direct gap 1.21 eV, as in HSE06. That is also its band gap.", "The transition across r²SCAN's least direct gap, at Γ, is weak: its Kane energy 2|p|²/m is 0.15 eV, as a mean over polarisations. The first transition at that point whose mean Kane energy is 1 eV or more lies 0.18 eV higher.", "Some polarisation reaches 1 per μm at 1.38 eV, and at 1.52 eV all of them do, a spread of 0.14 eV. The first polarisation lies at 47° from c and the last at 26° from a, 77° apart.", "Up to 8 eV, the mean ε₂, smoothed by 0.1 eV, has a peak of 9.8 at 4.0 eV.", "Light of 589 nm lies above the direct gap, so the index there is the real part of a complex one, which we haven't tested and which can change fast with the wavelength. The mean index rises by 0.1132 from 656 to 486 nm, for an Abbe number of 20.3, which doesn't count, since the crystal absorbs at or near those wavelengths.", "Sunlight (AM1.5G) offers 39.7 mA/cm² above the band gap of 1.21 eV, of which a film 500 nm thick on a mirror, with no reflection at its front, absorbs 33.0. With only the radiative loss of a perfect absorber with that gap, a film's efficiency would be 27.6%.", "The remaining notes are on the crystal's structure and ground state.", "Without a U, the gap in r²SCAN of a compound with moments on an open d shell can be several times too narrow."]}, "run_times": {"this_property": ["HSE06 single point with band energies, 2 runs (20 atoms, 18 k-points, bands at 4 k-points, spin-polarised): 81 to 96 s each on 16 vCPUs (AMD EPYC).", "PBEsol+U single point, 6 runs (20 atoms, 6 k-points, spin-polarised): 18 to 22 s each on 4 vCPUs (AMD EPYC), summing to 2.0 min.", "PBEsol+U search for the lowest filling of the orbitals (20 atoms, 6 k-points, spin-polarised, light settings): 83 s on 4 vCPUs (AMD EPYC).", "r²SCAN single point with independent-particle optics (20 atoms, 96 k-points, 305 bands, k·p interpolation between the k-points, spin-polarised): 3.0 min on 16 vCPUs (AMD EPYC).", "r²SCAN single point with independent-particle optics (20 atoms, 96 k-points, 1 k-point for the optics, 98 empty bands, spin-polarised): 1.9 min on 16 vCPUs (AMD EPYC).", "Together these used 2.3 vCPU-hours."]}}